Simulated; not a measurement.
{"formula": "CaS2O3·6H2O", "space_group": "P-1", "property": "orbital make-up of the electronic states", "method": {"name": "r²SCAN+rVV10, with Löwdin's projections of the states", "program": "our DFT code", "known_error": "In our tests on 61 crystals, our DFT code and VASP agreed within 0.05 eV on a centre and 1 point on a share nine times in ten, but another choice of orbitals often changes a share by 10 to 60% of itself, and typically moves a centre by 0.1 eV, or by 0.3 for an early metal's d and 0.7 for a metal's p."}, "notes": ["Our DFT code projects the states on free atoms' orbitals, made orthogonal by Löwdin's method, and our own script averages over energy, so counts and shares are approximate.", "A shell's centre is the mean energy of the middle 80% of its filled states, over all its element's atoms, and its marks are the means around their 10% and 90% points. Its count includes its share of the bonds, so a formally empty shell has one too.", "What a shell has below the lowest energy that is counted, as in the 2s bands of N, O and F, is left out, so its count can be short.", "Energies are from the valence-band top, and states are counted down to −12 eV. A shell may have gaps between its marks, so its centre is a mean and needn't be a level. Weight in a distant band can pull a mark far out, and the centre too.", "The shares of the highest filled and the lowest empty state are means over any states that are degenerate with them. Those within 0.3 eV can differ, since a flatter band nearby can outweigh that state.", "The rest of the states lies in shells that aren't named, such as most elements' outer s, or in no orbital, as between the atoms. At the lowest empty state it is so large that the named shells are a poor description. Most metals' empty p shells aren't projected on, so their neighbours' counts and shares take in part of that weight.", "The empty d shell of Ca is projected on for the shares, and not for the counts.", "The d shell of Ca is wide enough to take in part of the neighbours' states, so its weight in the filled states can be too high.", "The remaining notes are on the crystal's structure and ground state.", "The gap in r²SCAN+rVV10 is typically 20 to 30% too narrow, by our tests."], "values": {"filled_shells": {"H 1s": {"electrons_per_atom": 0.4, "centre_eV": -7.28, "lower_mark_eV": -8.2, "upper_mark_eV": -4.3}, "S 3p": {"electrons_per_atom": 3.0, "centre_eV": -2.09, "lower_mark_eV": -6.6, "upper_mark_eV": 0.0}, "O 2p": {"electrons_per_atom": 5.0, "centre_eV": -3.99, "lower_mark_eV": -7.8, "upper_mark_eV": -1.5}}, "shares_within_0.3_eV_of_the_valence_band_top_percent": {"S 3p": 75, "O 2p": 22, "H 1s": 2, "the rest": 1}, "shares_within_0.3_eV_of_the_conduction_band_bottom_percent": {"S 3p": 39, "O 2p": 12, "H 1s": 12, "Ca 3d": 2, "the rest": 36}, "shares_of_the_highest_filled_state_percent": {"S 3p": 79, "O 2p": 19, "H 1s": 1, "the rest": 1}, "shares_of_the_lowest_empty_state_percent": {"H 1s": 22, "S 3p": 20, "O 2p": 7, "the rest": 51}}, "structure": {"cell": {"a": 5.708, "b": 7.355, "c": 11.074, "alpha": 72.07, "beta": 80.68, "gamma": 87.53}, "sites": [["Ca", "2i", 0.0895, 0.3903, 0.2635], ["H", "2i", -0.0102, 0.7783, 0.0988], ["H", "2i", 0.0329, 0.0395, 0.6163], ["H", "2i", 0.0722, 0.3355, 0.5464], ["H", "2i", 0.1317, 0.9689, 0.7459], ["H", "2i", 0.1707, 0.7297, 0.4744], ["H", "2i", 0.1922, 0.6594, 0.931], ["H", "2i", 0.2623, 0.7804, 0.1029], ["H", "2i", 0.3035, 0.3869, -0.0071], ["H", "2i", 0.3587, 0.6645, 0.8034], ["H", "2i", 0.3576, 0.189, 0.0893], ["H", "2i", 0.4462, 0.0633, 0.3535], ["H", "2i", 0.4619, 0.2226, 0.416], ["S", "2i", 0.3789, 0.1004, 0.8537], ["S", "2i", 0.4454, 0.3014, 0.6803], ["O", "2i", -0.0007, 0.7335, 0.5014], ["O", "2i", 0.0336, 0.9304, 0.6938], ["O", "2i", 0.137, 0.7068, 0.0886], ["O", "2i", 0.222, 0.5968, 0.8637], ["O", "2i", 0.2269, 0.4128, 0.6554], ["O", "2i", 0.3061, 0.3181, 0.0835], ["O", "2i", 0.3579, 0.576, 0.321], ["O", "2i", 0.4352, 0.2013, 0.3367], ["O", "2i", 0.4859, 0.7981, 0.4182]], "relaxed_in": "r²SCAN+rVV10", "starting_structure": "a measured one from the Crystallography Open Database"}, "ground_state": {"method": "r²SCAN+rVV10", "program": "our DFT code", "energy_above_hull_meV_per_atom": 12, "magnetic_order": "none"}, "notes_on_the_results": {"notes": ["The remaining notes are on the crystal's structure and ground state.", "Its volume ends 5% smaller than in the measured structure from which it began. The calculation leaves out thermal and zero-point expansion."]}, "run_times": {"this_property": ["Our DFT code, r²SCAN+rVV10 single point with density of states, 2 runs (48 atoms, 60 k-points, 480-point k-mesh for the density of states): 1.7 min each on 16 vCPUs (AMD EPYC).", "Of these, the runs added for the analysis of the shells (methods run: r²SCAN+rVV10) used 27 vCPU-minutes.", "Of these, the runs added for the analysis of the band edges (methods run: r²SCAN+rVV10) used 27 vCPU-minutes.", "A calculation may also rest on runs that weren't added for it."]}}